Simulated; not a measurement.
{"formula": "Cs2LiPS4", "space_group": "Fddd", "property": "band gap", "method": {"name": "HSE06, without phonons or spin–orbit coupling, but for the values that name the coupling", "program": "dft", "known_error": "In our tests on 150 semiconductors to which it gave 1 to 4 eV, HSE06 missed the measured gap by 0.3 eV on average, and was up to about 1 eV too narrow in ionic ones."}, "caution": "The crystal's structure or ground state is in some doubt; see the notes after the results.", "structure": {"origin_choice": 2, "cell": {"a": 5.8, "b": 13.316, "c": 24.214}, "sites": [["Cs", "16g", 0.125, 0.125, 0.3008], ["Li", "8a", 0.125, 0.125, 0.125], ["P", "8b", 0.125, 0.125, 0.625], ["S", "32h", 0.0822, 0.2868, 0.8264]], "relaxed_in": "r²SCAN+rVV10", "starting_structure": "a calculated one from the Alexandria database"}, "values": {"band_gap_eV": 3.86, "gap_type": "direct", "valence_top_at": "Γ", "conduction_bottom_at": "Γ", "least_direct_gap_eV": 3.86, "band_gap_with_spin_orbit_eV": 3.86}, "ground_state": {"method": "r²SCAN+rVV10", "program": "dft", "energy_above_hull_meV_per_atom": 29, "band_gap_eV": 3.06, "magnetic_order": "none"}, "notes_on_the_results": {"notes": ["Spin–orbit coupling doesn't change the gap in r²SCAN on this structure, and so is taken not to change HSE06's.", "The remaining notes are on the crystal's structure and ground state.", "The crystal lies 29 meV per atom above another structure of this formula, one from our own calculations in space group C2/c."]}, "run_times": {"this_property": ["HSE06 single point with band energies (16 atoms, 15 k-points, bands at 7 k-points): 14 s on 16 vCPUs (AMD EPYC).", "r²SCAN single point, 2 runs (16 atoms): 11 s (20 k-points) and 22 s (120 k-points) on 4 vCPUs (Intel Xeon).", "r²SCAN single point with band energies (16 atoms, 20 k-points, bands at 42 k-points): 8 s on 16 vCPUs (Intel Xeon).", "r²SCAN single point with band energies (16 atoms, 20 k-points, bands at 4 k-points): 17 s on 4 vCPUs (Intel Xeon).", "r²SCAN+SOC single point with band energies (16 atoms, 20 k-points, with a search for the band edges over many further k-points): 11 s on 16 vCPUs (AMD EPYC).", "Together these used 12 vCPU-minutes.", "Of these, the runs added for a study of the band edges with spin–orbit coupling (methods run: r²SCAN, r²SCAN+SOC) used 8.4 vCPU-minutes.", "A calculation may also rest on runs that weren't added for it."]}}